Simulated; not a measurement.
{"formula": "MnIr", "space_group": "P4/mmm", "property": "core-level shift in X-ray photoemission", "of": {"line": "Ir 4f", "reference": "iridium, in space group 225"}, "method": {"name": "r²SCAN without spin–orbit coupling, with a core electron lifted to the Fermi level on one atom in a supercell of 32 atoms, and the valence electrons relaxed (ΔSCF). Our own script subtracts the reference crystal's result", "program": "VASP 6.6.1", "known_error": "Our only tests on magnets were ten lines of Fe, Co, Ni, NiO, Co₃Sn₂S₂, CuBi₂O₄ and VN (to which r²SCAN gives moments), of which divalent Cu's lay 1.5 eV below the measured one, and the others from 0.7 below to 0.4 above, while in ionic oxides without moments most lines were about 1 eV too high."}, "notes": ["A positive shift is a higher binding energy than the reference's. The initial-state part is from the level's depth in the ground state, and the screening part is positive where the hole is screened less well than in the reference. Satellites, vibrations and surfaces are left out.", "The level's depth is from the crystal's own cell, and the screening part from two runs of the supercell with the same settings, with the hole and without. There the hole's atom is a species of its own, and the others may have softer PAW files.", "The reference was calculated at its measured structure.", "The remaining notes are on the crystal's structure and ground state.", "r²SCAN can give a metal moments that are too large, or that the real one lacks, and can choose the wrong order.", "r²SCAN's large moments on Mn made several metals' volumes over 5% too large in our tests."], "values": {"binding_energy_from_the_fermi_level_eV": 60.16, "binding_energy_shift_eV": -0.64, "initial_state_part_eV": -0.69, "screening_part_eV": 0.04, "counted_from": "the Fermi level", "reference_counted_from": "the Fermi level"}, "structure": {"cell": {"a": 2.739, "c": 3.613}, "sites": [["Mn", "1a", 0, 0, 0], ["Ir", "1d", 0.5, 0.5, 0.5]], "relaxed_in": "r²SCAN", "starting_structure": "a measured one from the Crystallography Open Database"}, "ground_state": {"method": "r²SCAN", "program": "our DFT code", "energy_above_hull_meV_per_atom": 0, "magnetic_order": "antiferromagnetic"}, "notes_on_the_results": {"notes": ["The spins were started in the crystal's antiferromagnetic order. The reference, iridium, is calculated with no moments allowed, so any shift includes what the moments themselves do."]}, "run_times": {"this_property": ["VASP, r²SCAN ground state with its core levels, 2 runs: 13 s (1 atom, 24×24×24 k-mesh) and 3.2 min (4 atoms, 3,744 k-points, spin-polarised) on 16 vCPUs.", "VASP, r²SCAN ΔSCF core-level binding energy from a ground state and a core-hole run, 2 runs: 4.0 min (27 atoms, 4×4×4 k-mesh) and 7.9 min (32 atoms, 75 k-points, spin-polarised) on 16 vCPUs.", "Together these used 4.1 vCPU-hours.", "Its runs, timed or not, include those on its reference."]}}